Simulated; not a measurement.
{"formula": "LiGa(SeO3)2", "space_group": "I-42d", "property": "relaxed structure and formation energy", "method": {"name": "r²SCAN", "program": "dft", "known_error": "On oxides and halides in our tests, it missed measured formation enthalpies by 0.07 eV per atom and volumes by 1% on average. Its competing phases and elements may have used any of our builds. Put on one zero, their energies agreed within 0.13 meV per atom in nine of ten, but about one magnetic run in fifty ended in another state."}, "notes": ["A learned potential took the relaxation's first steps, and DFT finished it. No distortion of lower symmetry was looked for, except any that an order of spins or orbitals brings, so the crystal may be unstable against one.", "The hull is built from a list of measured and predicted phases of these elements, in the same method. Most of those were relaxed by a learned potential and then loosely by DFT, which in a few left the potential's cell as it was.", "A label such as O1 counts that element's sites, in the structure's order.", "The formation energy is relative to bcc Li, α-Ga, trigonal Se and O₂ molecules.", "Our list of phases has no other structure of this formula, so none was compared.", "The gap in r²SCAN is typically 20 to 30% too narrow, by our tests."], "values": {"formation_energy_eV_per_atom": -1.411, "energy_above_hull_meV_per_atom": 0, "cohesive_energy_eV_per_atom": 4.06, "band_gap_eV": 5.06, "gap_is_direct": true, "least_direct_gap_eV": 5.06, "density_g_per_cm3": 3.98, "volume_Å3_per_atom": 13.78, "magnetic_order": "none", "dimensions_of_bonding": 3, "is_polar": false, "nearest_neighbours_Å": {"Se–O": 1.69, "Ga–O": 1.96, "Li–O": 1.98}, "neighbours": {"Li": "6 O (2 at 1.98, 2 at 1.99 and 2 at 2.68 Å)", "Ga": "6 O (2 at 1.96, 2 at 1.98 and 2 at 2.00 Å) [GaO₆ octahedron, angles 85 to 95°]", "Se": "3 O (1 at 1.69, 1 at 1.71 and 1 at 1.72 Å) [SeO₃ trigonal pyramid]", "O1": "1 Se at 1.71 Å, 2 Li at 1.98 and 2.68 Å and 1 Ga at 2.00 Å", "O2": "1 Se at 1.69 Å and 1 Ga at 1.96 Å (Se–O–Ga 129°)", "O3": "1 Se at 1.72 Å, 1 Ga at 1.98 Å and 1 Li at 1.99 Å"}, "shortest_distances_of_other_pairs_Å": {"Li–Ga": 2.92}, "lowest_mixture_of_other_formulas": [{"formula": "Ga2(SeO3)3", "space_group": "P6_3/m", "share_of_atoms": 0.7, "formation_energy_eV_per_atom": -1.233, "structure_is_by_analogy": true}, {"formula": "Li2SeO3", "space_group": "C2/c", "share_of_atoms": 0.3, "formation_energy_eV_per_atom": -1.698, "structure_is_by_analogy": true}], "energy_above_that_mixture_meV_per_atom": -39}, "measured": ["Measured at 173 K: a = 10.540 Å and c = 9.828 Å (Lee and Ok, Inorganic Chemistry, 2013; COD 4334768). The relaxed volume is 1.0% larger. In the measured cell, the relaxed fractional coordinates put every atom within 0.02 Å of its measured place.", "Measured: volume 13.65 Å³/atom (173 K, diffraction)."], "structure": {"cell": {"a": 10.565, "c": 9.878}, "sites": [["Li", "8d", 0.0645, 0.25, 0.125], ["Ga", "8d", 0.788, 0.25, 0.125], ["Se", "16e", 0.0536, 0.7254, 0.841], ["O", "16e", 0.0726, 0.7061, 0.253], ["O", "16e", 0.0825, 0.2046, 0.7906], ["O", "16e", 0.1596, 0.6827, 0.4978]], "relaxed_in": "r²SCAN", "before_relaxation": {"source": "a measured one from the Crystallography Open Database", "space_group": "I-42d", "cell": {"a": 10.54, "c": 9.828}, "sites": [["Li", "8d", 0.064, 0.25, 0.125], ["Ga", "8d", 0.7879, 0.25, 0.125], ["Se", "16e", 0.0535, 0.7256, 0.8405], ["O", "16e", 0.0734, 0.7059, 0.2541], ["O", "16e", 0.0824, 0.2051, 0.7901], ["O", "16e", 0.1583, 0.6835, 0.4989]]}}, "notes_on_the_results": {"notes": ["Through its 6 O, Li shares edges with 3 Ga and 2 Se, and corners with 4 Li (Li–O–Li 158°) and 2 Se. Through its 6 O, Ga shares edges with 3 Li, and corners with 6 Se. Through its 3 O, Se shares an edge with 1 Li, and corners with 1 Li and 3 Ga.", "The relaxed crystal is itself among the listed phases, one from the Materials Project, and the Materials Project or the COD lists a sample in its space group.", "No moments survive from a start with parallel spins.", "The band gap is direct, at a point near k = (0.38, 0, 0). The valence bands are as high at the zone-boundary point k = (0.5, 0.5, 0.5), to within 0.01 eV. Here k is in the reciprocal axes of the conventional cell."]}, "run_times": {"relaxation_and_ground_state": ["The learned potential PET-MAD, first guess at the structure, which DFT may not use (40 atoms): 13 s on 4 vCPUs (Intel Xeon).", "r²SCAN single point (40 atoms, 3×3×3 k-mesh, spin-polarised): 44 s on 4 vCPUs (AMD EPYC 9R45).", "r²SCAN single point (40 atoms, 72 k-points): 23 s on 16 vCPUs (Intel Xeon).", "r²SCAN relaxation (40 atoms, 3×3×3 k-mesh, 6 steps): 62 s on 4 vCPUs (Intel Xeon 6975P-C).", "r²SCAN single point with band energies, 2 runs (40 atoms, 3×3×3 k-mesh): 51 s (bands at 27 k-points) and 53 s (bands at 19 k-points) on 4 vCPUs (AMD EPYC 9R45).", "Together these used 21 vCPU-minutes."]}}